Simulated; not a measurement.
{"material": "amorphous Si₀.₈Sr₀.₂O₁.₈ on SiGe", "family": "amorphous insulators on silicon, germanium and other cubic channels", "design": {"channel": "SiGe", "host": "Si", "guest": "Sr", "share": 0.2, "nitrogen": 0}, "what": "one periodic stack of amorphous Si₀.₈Sr₀.₂O₁.₈ and SiGe(001), with two interfaces", "formula": "Sr9Ge44O97Si80", "method": "A stack is periodic, with two abrupt interfaces on SiGe(001), and has no native oxide, interlayer, hydrogen or fixed charge. The insulator has just enough extra anions to take the electrons of the faces' cut bonds. The channel is an unstrained, ordered cell of eight atoms, and not a random alloy. The insulator was melted and quenched between the faces by the learned potential PET-MAD, with every mass set to 25 u, under restraints that keep the channel whole, its back bonds free of anions, the anions apart and the film unpolarised. Then r²SCAN relaxed it for up to about eight steps at one k-point, with the channel's inner planes held, and lined up the two sides by the potentials at their atoms. The insulator's edges are medians over 6 cells of the glass alone, which PET-MAD quenched and r²SCAN relaxed. They are from PBE0 with 1/ε∞ of exact exchange, in one snapshot of PET-MAD's zero-point and 300 K vibrations. The channel's edges are HSE06's at r²SCAN's lattice, with the valence edge raised as spin–orbit coupling raises r²SCAN's. The code is our DFT code, but for the channel's lattice and spin–orbit shift and the glass's ε∞, which are VASP's.", "check_against_measurements": {"summary": "This method failed its check, against internal photoemission from one group on 12 channels and photoemission from seven groups on silicon. Between channels, a change in the insulator's conduction edge over the channel's valence edge was 0.68 eV off (root mean square), where 0.5 was allowed and predicting no change gives 0.70. A change of insulator was 0.69 eV off for electrons, against 0.64, and 0.87 for holes, against 0.92. Without silica, both were about twice as far off as predicting no change. Against internal photoemission, the conduction edges of insulators other than silica lay 0.5 eV too low on silicon, on average, and 0.5 eV too high on germanium. Barriers for holes were 0.7 eV too high on average, and Al₂O₃'s and HfO₂'s on silicon 0.9 to 2.3 eV too high. Nine of the alloy channels weren't compared, SiGe among them. The channel's gap, which the barrier for electrons subtracts, is unchecked, as are the density, the permittivity and the bonds.", "properties": {}}, "caveats": ["The potential feels no long-range field, and it sets where the ions near the interface end up, and so the interface's dipole. Melting eight pairs again in r²SCAN moved their mean barriers by up to 0.7 eV, and the standard errors leave that out.", "A stack has a gap if r²SCAN gives it over 0.3 eV at its one k-point. The others are averaged in, and the mean is unsound if they are the majority.", "By our own rule, a cell is partly crystallised if its cations' strongest Bragg peak is over half a perfect crystal's. Glassy ones have 0.15 to 0.4 of it, and some lie between.", "The hybrid's gaps of these glasses can miss those of real films by about 2 eV either way. Silica's is 9.9 eV against a measured 8.9 (Afanas'ev and Stesmans, 2000)."], "this_stack": {"electron_barrier_ev": 3.025, "hole_barrier_ev": 4.289, "r2scan_gap_at_one_k_point_ev": 0.347}, "mean_of_all_stacks": {"electron_barrier_ev": 3.106, "hole_barrier_ev": 4.207, "percent_with_a_gap": 60.0}, "partly_crystallised": false, "strongest_bragg_peak_of_the_cations": 0.216, "mean_atom_of_the_channel_faces": {"bonds_to_insulator_anions": 2.0, "bonds_to_insulator_cations": 0.0, "bonds_along_the_face": 0.0, "share_with_under_four_bonds": 0.125}, "largest_force_left_ev_angstrom": 0.087, "quench_ps": 13.8, "structure_from_learned_potential": {"lattice_angstrom": [[11.106, 0.0, 0.0], [0.0, 11.106, 0.0], [0.0, 0.0, 31.828]], "sites_fractional": [["Si", 0.0401, 0.0343, 0.4385], ["Ge", 0.2655, 0.2564, 0.4373], ["Si", 0.0474, 0.515, 0.4427], ["Ge", 0.2342, 0.7514, 0.4363], ["Si", 0.5435, 0.0172, 0.4349], ["Ge", 0.7406, 0.2369, 0.4311], ["Si", 0.4795, 0.4778, 0.4441], ["Ge", 0.7777, 0.7603, 0.4273], ["Si", 0.1362, 0.382, 0.3931], ["Ge", 0.3886, 0.1194, 0.3952], ["Si", 0.1187, 0.8825, 0.3921], ["Ge", 0.3858, 0.6292, 0.398], ["Si", 0.617, 0.3813, 0.3946], ["Ge", 0.8882, 0.1213, 0.3923], ["Si", 0.6351, 0.8785, 0.3895], ["Ge", 0.8962, 0.6076, 0.3946], ["Si", 0.0083, 0.2554, 0.3503], ["Ge", 0.2509, 0.0028, 0.3501], ["Si", 0.0023, 0.7519, 0.3495], ["Ge", 0.2564, 0.5088, 0.3499], ["Si", 0.5036, 0.2512, 0.35], ["Ge", 0.7559, 0.0066, 0.3472], ["Si", 0.5052, 0.7497, 0.3505], ["Ge", 0.7472, 0.5009, 0.3505], ["Si", 0.1223, 0.125, 0.3053], ["Ge", 0.3778, 0.375, 0.3053], ["Si", 0.1223, 0.625, 0.3053], ["Ge", 0.3778, 0.875, 0.3053], ["Si", 0.6223, 0.125, 0.3053], ["Ge", 0.8778, 0.375, 0.3053], ["Si", 0.6223, 0.625, 0.3053], ["Ge", 0.8778, 0.875, 0.3053], ["Si", 0.0027, 0.0, 0.2617], ["Ge", 0.2472, 0.25, 0.2617], ["Si", 0.0027, 0.5, 0.2617], ["Ge", 0.2472, 0.75, 0.2617], ["Si", 0.5027, 0.0, 0.2617], ["Ge", 0.7472, 0.25, 0.2617], ["Si", 0.5027, 0.5, 0.2617], ["Ge", 0.7472, 0.75, 0.2617], ["Si", 0.1223, 0.375, 0.2181], ["Ge", 0.3778, 0.125, 0.2181], ["Si", 0.1223, 0.875, 0.2181], ["Ge", 0.3778, 0.625, 0.2181], ["Si", 0.6223, 0.375, 0.2181], ["Ge", 0.8778, 0.125, 0.2181], ["Si", 0.6223, 0.875, 0.2181], ["Ge", 0.8778, 0.625, 0.2181], ["Si", 0.0027, 0.25, 0.1745], ["Ge", 0.2472, 0.0, 0.1745], ["Si", 0.0027, 0.75, 0.1745], ["Ge", 0.2472, 0.5, 0.1745], ["Si", 0.5027, 0.25, 0.1745], ["Ge", 0.7472, 0.0, 0.1745], ["Si", 0.5027, 0.75, 0.1745], ["Ge", 0.7472, 0.5, 0.1745], ["Si", 0.1223, 0.125, 0.1309], ["Ge", 0.3778, 0.375, 0.1309], ["Si", 0.1223, 0.625, 0.1309], ["Ge", 0.3778, 0.875, 0.1309], ["Si", 0.6223, 0.125, 0.1309], ["Ge", 0.8778, 0.375, 0.1309], ["Si", 0.6223, 0.625, 0.1309], ["Ge", 0.8778, 0.875, 0.1309], ["Si", 0.0055, 0.9979, 0.0854], ["Ge", 0.2456, 0.2496, 0.0867], ["Si", 0.0026, 0.502, 0.0873], ["Ge", 0.2528, 0.7427, 0.0878], ["Si", 0.5019, 0.0023, 0.0872], ["Ge", 0.7448, 0.2511, 0.0873], ["Si", 0.4995, 0.5065, 0.0867], ["Ge", 0.7475, 0.7482, 0.0879], ["Si", 0.0935, 0.3523, 0.0457], ["Ge", 0.3832, 0.1283, 0.0425], ["Si", 0.124, 0.8567, 0.045], ["Ge", 0.3756, 0.6258, 0.0387], ["Si", 0.6192, 0.3819, 0.045], ["Ge", 0.8816, 0.1333, 0.0433], ["Si", 0.6153, 0.8667, 0.0467], ["Ge", 0.8821, 0.6345, 0.0437], ["Si", 0.8933, 0.2572, 0.9809], ["Ge", 0.2391, 0.9962, 0.0055], ["Si", 0.022, 0.7258, 0.9962], ["Ge", 0.2351, 0.4697, 0.0065], ["Si", 0.4711, 0.2902, 0.0027], ["Ge", 0.7434, 0.9977, 0.0078], ["Si", 0.5061, 0.7565, 0.9966], ["Ge", 0.7684, 0.491, 0.0036], ["Si", 0.647, 0.6072, 0.9305], ["O", 0.2077, 0.3254, 0.5702], ["O", 0.101, 0.7839, 0.749], ["O", 0.4394, 0.8355, 0.9611], ["O", 0.5181, 0.6363, 0.5695], ["Sr", 0.8895, 0.3038, 0.8713], ["O", 0.8673, 0.7576, 0.643], ["O", 0.2948, 0.0939, 0.5613], ["O", 0.616, 0.4893, 0.7678], ["O", 0.9132, 0.1186, 0.8172], ["O", 0.8972, 0.3929, 0.9982], ["Si", 0.2026, 0.2236, 0.8234], ["Si", 0.3264, 0.3828, 0.5959], ["O", 0.0448, 0.8737, 0.6069], ["O", 0.5615, 0.172, 0.6789], ["O", 0.2517, 0.2277, 0.4954], ["O", 0.0362, 0.6322, 0.606], ["O", 0.9824, 0.8115, 0.9581], ["Si", 0.2151, 0.3501, 0.6749], ["O", 0.417, 0.3039, 0.5626], ["Si", 0.5535, 0.0298, 0.8796], ["O", 0.1454, 0.2798, 0.7802], ["O", 0.5367, 0.0689, 0.8304], ["O", 0.3471, 0.2174, 0.8215], ["O", 0.7443, 0.5134, 0.9489], ["O", 0.5277, 0.5274, 0.49], ["O", 0.734, 0.6206, 0.6993], ["Si", 0.6419, 0.1823, 0.9477], ["O", 0.011, 0.013, 0.4871], ["O", 0.3256, 0.3198, 0.6428], ["Si", 0.8436, 0.2355, 0.6977], ["Sr", 0.9944, 0.2507, 0.5073], ["O", 0.5688, 0.4985, 0.6306], ["O", 0.1161, 0.4236, 0.6468], ["Sr", 0.9942, 0.9274, 0.6852], ["O", 0.8195, 0.9777, 0.959], ["O", 0.6731, 0.8771, 0.5376], ["O", 0.5326, 0.2738, 0.9566], ["O", 0.615, 0.9358, 0.6669], ["O", 0.3554, 0.372, 0.9923], ["O", 0.6268, 0.9088, 0.888], ["Si", 0.7762, 0.7796, 0.5233], ["O", 0.1626, 0.3171, 0.8609], ["O", 0.3958, 0.8991, 0.6976], ["O", 0.8762, 0.8675, 0.7428], ["Si", 0.4651, 0.6085, 0.6209], ["Si", 0.6602, 0.077, 0.6684], ["O", 0.9151, 0.6651, 0.7852], ["Si", 0.0272, 0.0391, 0.8055], ["O", 0.9544, 0.5647, 0.6797], ["O", 0.129, 0.6325, 0.4508], ["O", 0.1809, 0.6381, 0.6725], ["Si", 0.235, 0.3274, 0.9063], ["O", 0.4195, 0.8832, 0.5503], ["Si", 0.9592, 0.7605, 0.6019], ["O", 0.2137, 0.7145, 0.8195], ["O", 0.5546, 0.2636, 0.7835], ["Si", 0.9654, 0.7946, 0.7743], ["O", 0.6292, 0.1249, 0.4531], ["O", 0.0816, 0.6074, 0.9725], ["Si", 0.7336, 0.8185, 0.8713], ["O", 0.3612, 0.5784, 0.8613], ["Si", 0.2312, 0.7588, 0.7715], ["O", 0.9694, 0.4848, 0.9035], ["Sr", 0.6565, 0.2411, 0.5326], ["O", 0.5314, 0.063, 0.5498], ["O", 0.5599, 0.8911, 0.7581], ["Si", 0.4794, 0.8872, 0.6559], ["O", 0.6127, 0.6838, 0.973], ["O", 0.8854, 0.768, 0.557], ["O", 0.2658, 0.4423, 0.7106], ["O", 0.8272, 0.816, 0.4772], ["O", 0.794, 0.5489, 0.6192], ["Si", 0.4286, 0.9345, 0.7467], ["O", 0.2453, 0.9501, 0.9508], ["Si", 0.9239, 0.919, 0.9307], ["Si", 0.0864, 0.208, 0.7408], ["O", 0.3012, 0.6547, 0.7445], ["O", 0.7172, 0.3181, 0.6134], ["O", 0.6238, 0.0838, 0.9844], ["Si", 0.2953, 0.2345, 0.5425], ["O", 0.734, 0.0905, 0.6235], ["O", 0.7341, 0.8254, 0.8222], ["Si", 0.8174, 0.2068, 0.6115], ["O", 0.9957, 0.2348, 0.9452], ["O", 0.5403, 0.4236, 0.8447], ["Sr", 0.1373, 0.9037, 0.5339], ["O", 0.0261, 0.0198, 0.9182], ["Si", 0.6891, 0.4579, 0.6056], ["O", 0.3474, 0.5245, 0.6002], ["Si", 0.2626, 0.6854, 0.866], ["O", 0.9528, 0.2613, 0.7317], ["Sr", 0.857, 0.4776, 0.7545], ["O", 0.7571, 0.3455, 0.7034], ["O", 0.3229, 0.8029, 0.8884], ["O", 0.699, 0.6888, 0.8931], ["O", 0.8632, 0.8635, 0.8896], ["Sr", 0.67, 0.7088, 0.7637], ["O", 0.4258, 0.0124, 0.9031], ["O", 0.4798, 0.757, 0.6327], ["Si", 0.4505, 0.4756, 0.8793], ["O", 0.1536, 0.6422, 0.8956], ["Si", 0.5422, 0.9279, 0.5255], ["O", 0.4183, 0.0801, 0.7581], ["O", 0.7723, 0.2477, 0.9508], ["O", 0.661, 0.4578, 0.5548], ["O", 0.7038, 0.6561, 0.5163], ["Si", 0.0732, 0.5642, 0.6495], ["O", 0.6315, 0.14, 0.8994], ["O", 0.1656, 0.2298, 0.6982], ["O", 0.7589, 0.3619, 0.8162], ["O", 0.258, 0.8263, 0.4821], ["O", 0.1818, 0.4354, 0.9368], ["O", 0.5148, 0.9339, 0.4763], ["Si", 0.4105, 0.0125, 0.5756], ["O", 0.387, 0.3712, 0.4537], ["O", 0.0686, 0.0667, 0.7532], ["O", 0.1469, 0.0906, 0.8304], ["Si", 0.2935, 0.5864, 0.7001], ["O", 0.5262, 0.5363, 0.9171], ["O", 0.3718, 0.3629, 0.897], ["O", 0.8668, 0.2017, 0.5655], ["Si", 0.0959, 0.1255, 0.9444], ["Si", 0.8258, 0.6244, 0.6625], ["O", 0.1231, 0.1532, 0.4349], ["O", 0.0032, 0.4487, 0.4829], ["O", 0.9098, 0.2236, 0.6514], ["Si", 0.4621, 0.1579, 0.7981], ["Si", 0.0811, 0.5446, 0.9238], ["O", 0.4172, 0.9887, 0.6244], ["Sr", 0.5453, 0.378, 0.7012], ["O", 0.4151, 0.5845, 0.6734], ["O", 0.0088, 0.8957, 0.8105], ["Si", 0.3581, 0.898, 0.9245], ["O", 0.2149, 0.193, 0.9254], ["O", 0.7799, 0.0986, 0.7035], ["O", 0.7949, 0.2831, 0.4791], ["Si", 0.622, 0.3885, 0.8038], ["Si", 0.5933, 0.574, 0.5327], ["O", 0.1157, 0.0951, 0.9934], ["Sr", 0.7386, 0.0121, 0.781], ["O", 0.3167, 0.8758, 0.773]]}, "structure_after_r2scan": {"lattice_angstrom": [[11.106, 0.0, 0.0], [0.0, 11.106, 0.0], [0.0, 0.0, 31.828]], "sites_fractional": [["Si", 0.038, 0.0303, 0.4369], ["Ge", 0.2601, 0.2524, 0.4343], ["Si", 0.0444, 0.5105, 0.441], ["Ge", 0.2315, 0.7447, 0.4356], ["Si", 0.5394, 0.0177, 0.4328], ["Ge", 0.738, 0.2364, 0.4286], ["Si", 0.4745, 0.4706, 0.4403], ["Ge", 0.7765, 0.7648, 0.4254], ["Si", 0.1328, 0.3793, 0.392], ["Ge", 0.3842, 0.117, 0.394], ["Si", 0.1194, 0.8772, 0.3923], ["Ge", 0.3827, 0.6267, 0.3977], ["Si", 0.6157, 0.378, 0.3929], ["Ge", 0.8856, 0.1194, 0.392], ["Si", 0.6292, 0.8777, 0.3882], ["Ge", 0.893, 0.6071, 0.395], ["Si", 0.0062, 0.2534, 0.3496], ["Ge", 0.2482, 0.9992, 0.3493], ["Si", 0.0007, 0.7514, 0.3492], ["Ge", 0.2542, 0.5062, 0.3494], ["Si", 0.501, 0.2488, 0.349], ["Ge", 0.755, 0.0046, 0.3465], ["Si", 0.5017, 0.7464, 0.3496], ["Ge", 0.7458, 0.5006, 0.3497], ["Si", 0.1223, 0.125, 0.3053], ["Ge", 0.3778, 0.375, 0.3053], ["Si", 0.1223, 0.625, 0.3053], ["Ge", 0.3778, 0.875, 0.3053], ["Si", 0.6223, 0.125, 0.3053], ["Ge", 0.8778, 0.375, 0.3053], ["Si", 0.6223, 0.625, 0.3053], ["Ge", 0.8778, 0.875, 0.3053], ["Si", 0.0027, 0.0, 0.2617], ["Ge", 0.2472, 0.25, 0.2617], ["Si", 0.0027, 0.5, 0.2617], ["Ge", 0.2472, 0.75, 0.2617], ["Si", 0.5027, 0.0, 0.2617], ["Ge", 0.7472, 0.25, 0.2617], ["Si", 0.5027, 0.5, 0.2617], ["Ge", 0.7472, 0.75, 0.2617], ["Si", 0.1223, 0.375, 0.2181], ["Ge", 0.3778, 0.125, 0.2181], ["Si", 0.1223, 0.875, 0.2181], ["Ge", 0.3778, 0.625, 0.2181], ["Si", 0.6223, 0.375, 0.2181], ["Ge", 0.8778, 0.125, 0.2181], ["Si", 0.6223, 0.875, 0.2181], ["Ge", 0.8778, 0.625, 0.2181], ["Si", 0.0027, 0.25, 0.1745], ["Ge", 0.2472, 0.0, 0.1745], ["Si", 0.0027, 0.75, 0.1745], ["Ge", 0.2472, 0.5, 0.1745], ["Si", 0.5027, 0.25, 0.1745], ["Ge", 0.7472, 0.0, 0.1745], ["Si", 0.5027, 0.75, 0.1745], ["Ge", 0.7472, 0.5, 0.1745], ["Si", 0.1223, 0.125, 0.1309], ["Ge", 0.3778, 0.375, 0.1309], ["Si", 0.1223, 0.625, 0.1309], ["Ge", 0.3778, 0.875, 0.1309], ["Si", 0.6223, 0.125, 0.1309], ["Ge", 0.8778, 0.375, 0.1309], ["Si", 0.6223, 0.625, 0.1309], ["Ge", 0.8778, 0.875, 0.1309], ["Si", 0.0032, 0.9985, 0.0852], ["Ge", 0.2462, 0.2488, 0.0866], ["Si", 0.0018, 0.4996, 0.0869], ["Ge", 0.2502, 0.747, 0.0888], ["Si", 0.5001, 0.0021, 0.0865], ["Ge", 0.7444, 0.2508, 0.0869], ["Si", 0.5002, 0.5063, 0.0875], ["Ge", 0.7488, 0.7458, 0.0875], ["Si", 0.0872, 0.3449, 0.045], ["Ge", 0.3773, 0.1239, 0.0402], ["Si", 0.1202, 0.8569, 0.0448], ["Ge", 0.3742, 0.6287, 0.0416], ["Si", 0.6138, 0.378, 0.0446], ["Ge", 0.8753, 0.1277, 0.042], ["Si", 0.6132, 0.8624, 0.0464], ["Ge", 0.8788, 0.6283, 0.0413], ["Si", 0.8843, 0.2487, 0.9806], ["Ge", 0.2309, 0.9927, 0.0027], ["Si", 0.0234, 0.723, 0.9963], ["Ge", 0.2419, 0.4644, 0.0203], ["Si", 0.4622, 0.2897, 0.0024], ["Ge", 0.7363, 0.9914, 0.0064], ["Si", 0.5034, 0.7502, 0.9973], ["Ge", 0.7593, 0.4844, 0.0012], ["Si", 0.628, 0.5989, 0.9302], ["O", 0.1996, 0.3273, 0.5658], ["O", 0.0878, 0.7608, 0.7454], ["O", 0.4418, 0.8224, 0.959], ["O", 0.5092, 0.6329, 0.5657], ["Sr", 0.8352, 0.3696, 0.8867], ["O", 0.8529, 0.744, 0.6404], ["O", 0.288, 0.0977, 0.5616], ["O", 0.603, 0.4751, 0.7661], ["O", 0.892, 0.0973, 0.8021], ["O", 0.8879, 0.3885, 0.9937], ["Si", 0.1866, 0.2113, 0.818], ["Si", 0.3176, 0.3845, 0.5917], ["O", 0.0264, 0.8656, 0.6035], ["O", 0.5535, 0.1645, 0.6778], ["O", 0.2501, 0.2188, 0.4925], ["O", 0.0247, 0.624, 0.6032], ["O", 0.9791, 0.8051, 0.9578], ["Si", 0.2087, 0.344, 0.6705], ["O", 0.4098, 0.3071, 0.5586], ["Si", 0.547, 0.0233, 0.8788], ["O", 0.1395, 0.2651, 0.773], ["O", 0.5256, 0.0566, 0.8295], ["O", 0.3317, 0.1986, 0.8181], ["O", 0.7201, 0.4937, 0.9453], ["O", 0.5191, 0.5173, 0.4872], ["O", 0.7229, 0.603, 0.697], ["Si", 0.6279, 0.1737, 0.9476], ["O", 0.0135, 0.0083, 0.4859], ["O", 0.3193, 0.3186, 0.6379], ["Si", 0.8354, 0.225, 0.6925], ["Sr", 0.9845, 0.2451, 0.5051], ["O", 0.5581, 0.4943, 0.6262], ["O", 0.107, 0.4166, 0.6432], ["Sr", 0.9622, 0.9241, 0.6795], ["O", 0.8133, 0.9692, 0.9577], ["O", 0.6606, 0.8749, 0.5362], ["O", 0.52, 0.2671, 0.9561], ["O", 0.6062, 0.9269, 0.6655], ["O", 0.3508, 0.3784, 0.9922], ["O", 0.6262, 0.9059, 0.8864], ["Si", 0.7625, 0.7784, 0.5204], ["O", 0.1517, 0.3116, 0.8533], ["O", 0.3863, 0.8908, 0.6947], ["O", 0.862, 0.8488, 0.7384], ["Si", 0.4557, 0.6054, 0.6172], ["Si", 0.6495, 0.0686, 0.6657], ["O", 0.9, 0.6496, 0.7819], ["Si", 0.0121, 0.0247, 0.7968], ["O", 0.9474, 0.5565, 0.6777], ["O", 0.1276, 0.6263, 0.4503], ["O", 0.1734, 0.6306, 0.6687], ["Si", 0.2173, 0.3224, 0.8996], ["O", 0.4081, 0.887, 0.5487], ["Si", 0.944, 0.7498, 0.5989], ["O", 0.2076, 0.7101, 0.8169], ["O", 0.5446, 0.2534, 0.785], ["Si", 0.9532, 0.7775, 0.7699], ["O", 0.6254, 0.125, 0.451], ["O", 0.0976, 0.6108, 0.974], ["Si", 0.7262, 0.8076, 0.8705], ["O", 0.3509, 0.5684, 0.8557], ["Si", 0.2187, 0.7491, 0.7681], ["O", 0.9494, 0.5284, 0.91], ["Sr", 0.6401, 0.2461, 0.5258], ["O", 0.5236, 0.0646, 0.5483], ["O", 0.5411, 0.8669, 0.7572], ["Si", 0.4704, 0.8812, 0.6535], ["O", 0.6066, 0.6678, 0.975], ["O", 0.8666, 0.7547, 0.5549], ["O", 0.2583, 0.4354, 0.7066], ["O", 0.8184, 0.8214, 0.4757], ["O", 0.788, 0.532, 0.6179], ["Si", 0.4156, 0.9218, 0.7443], ["O", 0.2425, 0.9324, 0.9499], ["Si", 0.9173, 0.9088, 0.9294], ["Si", 0.082, 0.1932, 0.7339], ["O", 0.2943, 0.6481, 0.7412], ["O", 0.6967, 0.3088, 0.6084], ["O", 0.6117, 0.0701, 0.9822], ["Si", 0.2884, 0.2343, 0.5396], ["O", 0.7165, 0.0807, 0.6196], ["O", 0.7247, 0.8081, 0.8213], ["Si", 0.7967, 0.1975, 0.6062], ["O", 0.9783, 0.2275, 0.9418], ["O", 0.5367, 0.4187, 0.8458], ["Sr", 0.1378, 0.8965, 0.5326], ["O", 0.0177, 0.0092, 0.9157], ["Si", 0.6784, 0.451, 0.6019], ["O", 0.3356, 0.5263, 0.5966], ["Si", 0.2595, 0.6806, 0.8631], ["O", 0.95, 0.2491, 0.7239], ["Sr", 0.8519, 0.4565, 0.7541], ["O", 0.7493, 0.3336, 0.701], ["O", 0.3294, 0.7933, 0.8852], ["O", 0.6836, 0.681, 0.8936], ["O", 0.8567, 0.8474, 0.8892], ["Sr", 0.6612, 0.6909, 0.7622], ["O", 0.4217, 0.0029, 0.9033], ["O", 0.4694, 0.7534, 0.6289], ["Si", 0.4365, 0.4688, 0.8775], ["O", 0.1538, 0.6446, 0.8947], ["Si", 0.5316, 0.9293, 0.5237], ["O", 0.4183, 0.0677, 0.7557], ["O", 0.7571, 0.2394, 0.9533], ["O", 0.6582, 0.46, 0.551], ["O", 0.6873, 0.6586, 0.5093], ["Si", 0.0642, 0.5571, 0.6466], ["O", 0.6194, 0.1374, 0.8985], ["O", 0.1627, 0.2199, 0.6918], ["O", 0.75, 0.3609, 0.8168], ["O", 0.258, 0.8171, 0.4819], ["O", 0.1588, 0.4266, 0.9281], ["O", 0.506, 0.9372, 0.4746], ["Si", 0.4035, 0.0155, 0.5746], ["O", 0.3828, 0.3638, 0.4506], ["O", 0.0642, 0.0512, 0.745], ["O", 0.1245, 0.0813, 0.8245], ["Si", 0.2858, 0.5801, 0.6967], ["O", 0.503, 0.5371, 0.9162], ["O", 0.3576, 0.3551, 0.8934], ["O", 0.8445, 0.192, 0.56], ["Si", 0.0819, 0.1216, 0.9396], ["Si", 0.8166, 0.6102, 0.6608], ["O", 0.1173, 0.152, 0.4326], ["O", 0.002, 0.4421, 0.4811], ["O", 0.8927, 0.2159, 0.6449], ["Si", 0.4521, 0.1453, 0.7969], ["Si", 0.0805, 0.5526, 0.925], ["O", 0.4111, 0.9868, 0.6231], ["Sr", 0.5392, 0.3734, 0.6985], ["O", 0.4076, 0.5806, 0.67], ["O", 0.9998, 0.881, 0.8043], ["Si", 0.3567, 0.8854, 0.9234], ["O", 0.1981, 0.1874, 0.9187], ["O", 0.7737, 0.0869, 0.6985], ["O", 0.7889, 0.2863, 0.4767], ["Si", 0.6121, 0.3793, 0.8036], ["Si", 0.5842, 0.5716, 0.5285], ["O", 0.1104, 0.092, 0.9883], ["Sr", 0.7204, 0.9928, 0.7774], ["O", 0.2952, 0.8725, 0.7679]]}, "definitions": "The barrier for holes is the channel's valence edge less the insulator's, and that for electrons is the insulator's conduction edge less the channel's. By our own rule, the glass's valence edge passes over one filled level for every 20 anions, which in oxides usually puts it 0.2 to 0.7 eV under the highest, and with nitrogen can put it further. Its conduction edge passes over up to as many empty levels that are spread over fewer than ten atoms.", "run_times": ["r²SCAN and HSE06 on the channel's crystal in our DFT code (8 atoms): 40 s on 16 vCPUs (AMD EPYC).", "melt, quench and vibrations of the glass with PET-MAD, 6 runs (112 atoms): 2,653 to 2,902 s each on 4 vCPUs (AMD EPYC).", "r²SCAN relaxation of the glass in our DFT code, 6 runs (112 atoms): 242 to 534 s each on 16 vCPUs (AMD EPYC, Intel Xeon).", "levels of the glass in our DFT code, once with HSE06 and twice with dielectric-dependent PBE0, 6 runs (112 atoms): 227 to 497 s each on 16 vCPUs (AMD EPYC, Intel Xeon).", "melt and quench of the insulator on the channel with PET-MAD, 10 runs (230 atoms): 450 to 1,558 s each on 16 vCPUs (AMD EPYC, Intel Xeon).", "r²SCAN relaxation of the stack in our DFT code, 10 runs (230 atoms): 196 to 459 s each on 16 vCPUs (AMD EPYC, Intel Xeon)."]}